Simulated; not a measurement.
{"formula": "HfAu2Zn", "space_group": "Fm-3m", "property": "relaxed structure and formation energy", "method": {"name": "r²SCAN", "program": "our DFT code", "known_error": "On alloys and other crystals with few anions or none in our tests, it missed measured formation enthalpies by 0.05 eV per atom and volumes by 1.5% on average. Its competing phases and elements may have used any of our builds. Put on one zero, their energies agreed within 0.13 meV per atom in nine of ten, but about one magnetic run in fifty ended in another state."}, "notes": ["A learned potential took the relaxation's first steps, and DFT finished it. No distortion of lower symmetry was looked for, except any that an order of spins or orbitals brings, so the crystal may be unstable against one.", "The values with spin–orbit coupling rest on a further run, with no atom moved. All the others leave it out. In our tests on six compounds, our DFT code and VASP differed by 0.01 eV per atom on average in the coupling's effect on the formation energy.", "The hull is built from a list of measured and predicted phases of these elements, in the same method. Most of those were relaxed by a learned potential and then loosely by DFT, which in a few left the potential's cell as it was.", "In our tests the cohesive energies of 22 transition metals missed by 0.4 eV per atom on average, and a compound carries its elements' errors in proportion.", "The states at the Fermi level are averaged over about 0.1 eV.", "The formation energy is relative to hcp Hf, fcc Au and hcp Zn.", "Our list of phases has no other structure of this formula, so none was compared.", "The relaxed crystal is itself among the listed phases, one from the Materials Project."], "values": {"formation_energy_eV_per_atom": -0.458, "energy_above_hull_meV_per_atom": 10, "cohesive_energy_eV_per_atom": 4.13, "band_gap_eV": 0.0, "states_at_fermi_level_per_eV_per_atom": 0.38, "unenhanced_sommerfeld_coefficient_mJ_per_K2_per_mol_of_atoms": 0.89, "density_g_per_cm3": 15.16, "volume_Å3_per_atom": 17.47, "magnetic_order": "none", "formation_energy_with_spin_orbit_eV_per_atom": -0.481, "band_gap_with_spin_orbit_eV": 0.0, "states_at_fermi_level_with_spin_orbit_per_eV_per_atom": 0.39, "dimensions_of_bonding": 3, "is_polar": false, "nearest_neighbours_Å": {"Au–Zn": 2.83, "Hf–Au": 2.83}, "neighbours": {"Hf": "8 Au at 2.83 Å and 6 Zn at 3.27 Å", "Au": "4 Zn at 2.83 Å, 4 Hf at 2.83 Å and 6 Au at 3.27 Å", "Zn": "8 Au at 2.83 Å and 6 Hf at 3.27 Å"}, "lowest_mixture_of_other_formulas": [{"formula": "HfAu2", "space_group": "I4/mmm", "share_of_atoms": 0.562, "formation_energy_eV_per_atom": -0.596, "structure_is_from": "the Materials Project"}, {"formula": "AuZn3", "space_group": "Pm-3n", "share_of_atoms": 0.25, "formation_energy_eV_per_atom": -0.18, "structure_is_from": "the Materials Project"}, {"formula": "HfAuZn", "space_group": "P-62m", "share_of_atoms": 0.188, "formation_energy_eV_per_atom": -0.469, "structure_is_from": "OQMD"}], "energy_above_that_mixture_meV_per_atom": 10}, "structure": {"cell": {"a": 6.538}, "sites": [["Hf", "4a", 0, 0, 0], ["Au", "8c", 0.25, 0.25, 0.25], ["Zn", "4b", 0.5, 0.5, 0.5]], "relaxed_in": "r²SCAN", "before_relaxation": {"source": "a calculated one from the Materials Project", "space_group": "Fm-3m", "cell": {"a": 6.528}, "sites": [["Hf", "4a", 0, 0, 0], ["Au", "8c", 0.25, 0.25, 0.25], ["Zn", "4b", 0.5, 0.5, 0.5]]}}, "notes_on_the_results": {"notes": ["No lower state came from starting with parallel or opposed spins."]}, "run_times": {"relaxation_and_ground_state": ["The learned potential PET-MAD, first guess at the structure, which DFT may not use (4 atoms): 9 s on 4 vCPUs (Intel Xeon).", "Our DFT code, r²SCAN single point, 7 runs: from 4 s (4 atoms, 8×8×8 k-mesh, spin-polarised, light settings) to 25 s (8 atoms, 256 k-points, spin-polarised, light settings) on 4 vCPUs, summing to 72 s.", "Our DFT code, r²SCAN relaxation, 2 runs (4 atoms): 6 s (8×8×8 k-mesh, 4 steps) and 36 s (15×15×15 k-mesh, 2 steps) on 4 vCPUs (AMD EPYC).", "Our DFT code, r²SCAN single point with band energies (4 atoms, 9×9×9 k-mesh, bands at 108 k-points): 6 s on 4 vCPUs (Intel Xeon Platinum 8488C).", "Our DFT code, r²SCAN single point with density of states (4 atoms, 2,000 k-points): 19 s on 4 vCPUs (Intel Xeon Platinum 8124M).", "Our DFT code, r²SCAN+SOC single point with density of states (4 atoms, 2,000 k-points): 12 s on 4 vCPUs (AMD EPYC 9R45).", "Together these used 11 vCPU-minutes."]}}